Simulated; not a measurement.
{"formula": "Ti3AlC4", "space_group": "Pm-3m", "property": "core-level binding energy in X-ray photoemission", "of": {"line": "Al 2p3/2"}, "method": {"name": "HSE06 without the valence electrons' spin–orbit coupling, with a core electron lifted to the Fermi level on one atom in a supercell of 64 atoms, and the valence electrons relaxed (ΔSCF)", "program": "dft", "known_error": "In our tests without moments, this calculation in HSE06 missed 25 measured lines of B to Ti by 0.45 eV on average, mostly on the low side."}, "notes": ["The energies are the calculation's own, with no measured line to set their scale. In the supercell, the DFT code's search for a lower state of the electrons was off. Satellites, vibrations and surfaces are left out."], "values": {"binding_energy_from_the_fermi_level_eV": 71.93, "counted_from": "the Fermi level"}, "structure": {"cell": {"a": 4.314}, "sites": [["Ti", "3c", 0, 0.5, 0.5], ["Al", "1a", 0, 0, 0], ["C", "1b", 0.5, 0.5, 0.5], ["C", "3d", 0.5, 0, 0]], "relaxed_in": "r²SCAN", "starting_structure": "an ordered model of a disordered alloy, made by putting other elements into a structure from the Materials Project or the Crystallography Open Database and relaxing it with the learned potential PET-OMat"}, "ground_state": {"method": "r²SCAN", "program": "dft", "energy_above_hull_meV_per_atom": 233, "magnetic_order": "none"}, "notes_on_the_results": {"notes": ["The same calculation in plain r²SCAN gives 73.72 eV. Part of that difference is the core's own, and alike in all of the element's crystals."]}, "run_times": {"this_property": ["HSE06 single point (8 atoms, 432 k-points): 31 s on 16 vCPUs (AMD EPYC).", "HSE06 ΔSCF core-level binding energy from a ground state and a spin-polarised core-hole run (64 atoms, 54 k-points): 12 min on 32 vCPUs (AMD EPYC).", "r²SCAN single point (8 atoms, 432 k-points): 6 s on 4 vCPUs (AMD EPYC).", "r²SCAN ΔSCF core-level binding energy from a ground state and a spin-polarised core-hole run (64 atoms, 54 k-points): 44 s on 16 vCPUs (AMD EPYC).", "Together these used 6.5 vCPU-hours."]}}